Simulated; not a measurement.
{"fragment": "Rh(C2H4)2(acac)", "formula": "RhC9H15O2", "abbreviations": {"acac": "acetylacetonate, C5H7O2"}, "face": "Rh(100)", "about": "Part of a network of reactions for the thermal atomic layer deposition of Rh on itself. The slab was cut from the crystal at rev-vdW-DF2's lattice (a = 3.811 Å), and is 7.6 Å thick, with its lowest 60% of atoms held. In rev-vdW-DF2 its surface energy is 14% above that of the lowest face that was tried, (111). In rev-vdW-DF2's tests of this slab with Cl, CO and an adatom, a finer k-mesh than the energies' moved an energy of adsorption by up to 0.01 eV (0.6%), a wider cell (where the site was the same) by 0.007 eV (0.4%), and more held layers by 0.02 eV (1.1%), where the percentages are of those energies' mean size.", "method": "Plane-wave PAW DFT. rev-vdW-DF2 made the structures and vibrations, from starts that learned potentials proposed, and r²SCAN+rVV10, optB88-vdW and RPBE are single points on those structures. optB88-vdW is close kin to rev-vdW-DF2, so their agreement shows little, and RPBE has no dispersion, so it binds large fragments too weakly. A star marks what is adsorbed. Each fragment is alone in its cell on a clean face, where a film that grows is crowded and rough. Energies are electronic, with no zero-point energy unless they say so. The slab is Rh125, with its lowest 75 atoms held, in a cell of 1.82 nm² by 25 Å, with a dipole correction. Its k-mesh is 2×2 shifted for structures and 3×3 shifted for energies, which are extrapolated from a Gaussian smearing of 0.2 eV. Each energy had a search for lower electronic states. rev-vdW-DF2's also tested for a magnet, and the other methods have spin only where it found one. Free molecules and solids were relaxed in rev-vdW-DF2 too, in cells and meshes of their own, and each method has one cutoff for them and the slab. Atoms count as bonded within 1.22 times the sum of their covalent radii plus 0.1 Å, and hollows of different stacking aren't told apart. Wavenumbers are with the slab held still, so by the reduced mass the stretch of a bond to one of its atoms is too low, by up to about half where that atom is much the lighter.", "search": "The learned potential PET-MAD relaxed 112 starts, which were made by bringing the free molecule down onto the face, and as that could put its centre on the slab, 72 more that were docked. It then tried 96 changes to the lowest. Another learned potential relaxed 144 more starts. DFT relaxed 3 of the proposed structures.", "known_errors": ["Against 9 binding energies of H, O and small molecules on Ru, Rh and Ir, derived from measurements, the mean absolute error was 0.33 eV (29% of the mean size) in rev-vdW-DF2, 0.49 (43%) in r²SCAN+rVV10, 0.33 (29%) in optB88-vdW and 0.29 (25%) in RPBE. In rev-vdW-DF2, all of them were too strong. RPBE's error is mostly that of NH₃ and two alkanes, which it binds too weakly or not at all. In rev-vdW-DF2, 7 differences between them of over 0.2 eV (0.61 on average) were 25% off, and 100% had the right sign. So rev-vdW-DF2 missed our pass mark (0.2 eV and 25%, with differences under 50% off and 85% right in sign). Trends between faces are barely tested. No measured case had a halogen, a precursor or a large ligand, or was on Mo or a compound.", "In all 26 whole reactions that were checked against tabulated enthalpies (of metal halides, carbonyls and RuO₄), all four methods put the way from the gaseous precursor to the film too far uphill, by a mean 1.6 to 1.9 eV a molecule (47% to 57% of the mean size). Their spread doesn't show this error, and how it's shared among the steps is unknown.", "A random 75 early fragments were searched again, about three times as hard and from another seed. In rev-vdW-DF2 that found a state over 0.1 eV lower (3% of a mean formation energy) in 6 of them, by at most 0.8 eV. The larger ones among them had had about 50 to 65 starts on PET-MAD, where later ones have 112."], "first_starts_that_became_something_else_on_PET-MAD": {"Rh(CH2CH)(C2H4)(acac)* + H*": 5, "RhH(CH2CH)(C2H4)(acac)*": 5}, "adsorption_energy_eV": {"reaction": "Rh(C2H4)2(acac)(g) → Rh(C2H4)2(acac)*", "rev-vdW-DF2": -3.04, "r²SCAN+rVV10": -3.74, "optB88-vdW": -2.97, "RPBE": -0.08, "range": "3.66 eV, 149% of their mean size (0.77 eV without RPBE)", "signs": "agree"}, "formation_energy_eV": {"reaction": "Rh(solid) + 9 CH4(g) + 2 H2O(g) → Rh(C2H4)2(acac)* + 12.5 H2(g)", "rev-vdW-DF2": 7.04, "r²SCAN+rVV10": 7.4, "optB88-vdW": 6.87, "RPBE": 11.19, "range": "4.32 eV, 53% of their mean size (0.53 eV without RPBE)", "signs": "agree"}, "desorption": {"about": "Whole, by detailed balance with an ideal gas, assuming that every collision sticks with no barrier, on 15 sites a nm². It may react sooner. The adsorbate's atoms vibrate harmonically on a rigid slab, with imaginary modes and those under 50 cm⁻¹ raised to that, which understates the entropy of what is loosely bound.", "°C": [200, 300, 400], "rev-vdW-DF2_zero_point_change_on_adsorbing_eV": -0.11, "free_energy_of_adsorption_at_10_Pa_eV": {"rev-vdW-DF2": [-1.56, -1.23, -0.9], "r²SCAN+rVV10": [-2.26, -1.93, -1.6], "optB88-vdW": [-1.48, -1.16, -0.83]}, "log10_rate_constant_per_s": {"rev-vdW-DF2": [-12.9, -7.2, -3.2], "r²SCAN+rVV10": [-20.3, -13.3, -8.4], "optB88-vdW": [-12.1, -6.5, -2.6], "range": [8.2, 6.8, 5.8]}, "unbound_at_this_structure_or_too_weakly_bound_for_a_rate_in": ["RPBE"]}, "in_rev-vdW-DF2": {"bonded": "Rh to 4 Rh; C to 1 Rh (×3); H to 1 Rh; O to 1 Rh (×2); C to 2 Rh", "bonds_to_the_slab_Å": {"Rh1–Rh(s)": [2.85, 2.88, 3.05, 3.11], "C8–Rh(s)": [2.21], "H10–Rh(s)": [1.83], "C18–Rh(s)": [2.15], "O19–Rh(s)": [2.04], "C20–Rh(s)": [2.39, 2.41], "C22–Rh(s)": [2.14], "O27–Rh(s)": [2.06]}, "own_bonds_Å": {"Rh1–C2": 2.13, "Rh1–C5": 2.12, "C2–C5": 1.42, "Rh1–C8": 2.19, "C8–H10": 1.19, "Rh1–C11": 2.09, "C8–C11": 1.42, "C14–C18": 1.51, "Rh1–O19": 2.12, "C18–O19": 1.38, "C18–C20": 1.45, "C20–C22": 1.46, "C22–C23": 1.51, "Rh1–O27": 2.24, "C22–O27": 1.36}, "bader_charge_e": -0.43, "bader_charges_e": {"Rh1": 0.61, "C2": -0.08, "C5": -0.09, "C8": -0.21, "C11": -0.06, "C14": 0.03, "C18": 0.48, "O19": -0.99, "C20": -0.11, "C22": 0.52, "C23": 0.03, "O27": -1.01}, "work_function_eV": {"clean": 5.37, "with_it": 4.46}, "d_band_centre_of_the_bonded_atoms_when_clean_eV": -1.69, "largest_move_of_a_slab_atom_Å": 0.11, "wavenumbers_cm-1": "52 62 68 79 98 125 150 156 164 174 186 223 228 232 238 247 274 282 334 344 379 380 402 415 463 481 501 519 562 632 690 718 791 794 804 831 862 886 901 940 943 964 983 986 992 995 1064 1087 1149 1176 1180 1181 1201 1227 1232 1321 1339 1342 1382 1401 1405 1412 1414 1415 1441 1472 1972 2892 2895 2946 2949 2993 3008 3020 3022 3037 3041 3062 3073 3094 3118", "poses_and_their_eV_above_it_on_the_structures_mesh": [["Rh to 4 Rh; C to 1 Rh (×3); H to 1 Rh; O to 1 Rh (×2); C to 2 Rh", 0.0], ["Rh to 3 Rh; C to 1 Rh (×3); H to 2 Rh; O to 1 Rh (×2); C to 2 Rh", 0.41]], "structure_Å": "Rh1 0.00 0.00 2.31; C2 0.17 -1.09 4.14; H3 0.48 -0.48 4.99; H4 -0.75 -1.65 4.29; C5 1.12 -1.56 3.20; H6 2.18 -1.32 3.32; H7 0.94 -2.50 2.67; C8 1.79 1.27 2.31; H9 2.70 0.73 2.57; H10 2.00 2.24 1.66; C11 0.87 1.58 3.35; H12 1.15 1.35 4.38; H13 0.19 2.44 3.23; C14 -3.52 -2.39 2.94; H15 -4.61 -2.38 2.91; H16 -3.16 -3.37 2.60; H17 -3.19 -2.26 3.99; C18 -2.93 -1.29 2.09; O19 -1.56 -1.40 2.00; C20 -3.61 0.00 2.07; H21 -4.62 -0.04 2.48; C22 -3.01 1.32 2.10; C23 -3.67 2.38 2.95; H24 -3.32 2.28 3.99; H25 -4.77 2.30 2.92; H26 -3.38 3.39 2.60; O27 -1.66 1.48 2.04; Rh(s) -1.06 -1.39 0.01; Rh(s) -1.06 1.41 0.07; Rh(s) 1.64 -1.36 0.05; Rh(s) 1.64 1.33 0.11; Rh(s) -3.76 -1.36 0.11; Rh(s) -3.77 1.38 0.10"}, "run_times": ["a search for a fragment's poses with the learned potential PET-MAD (152 atoms): 3,160 s on 16 vCPUs (AMD EPYC).", "relaxations with a learned potential, and not DFT (152 atoms): 24 s on one shared H100.", "rev-vdW-DF2 relaxation of a slab, 4 runs (125 to 152 atoms): 209 to 1,841 s each on 16 vCPUs (Intel Xeon).", "a run of the DFT code that needed more memory, 2 runs (125 to 152 atoms): 551 to 912 s each on 16 vCPUs (Intel Xeon).", "rev-vdW-DF2 single point on a slab, with a search for lower electronic states, 2 runs (125 to 152 atoms): 621 to 1,073 s each on 32 vCPUs (Intel Xeon).", "r²SCAN+rVV10 single point on a slab, with a search for lower electronic states, 2 runs (125 to 152 atoms): 561 to 1,511 s each on 16 vCPUs (Intel Xeon).", "optB88-vdW single point on a slab, with a search for lower electronic states, 2 runs (125 to 152 atoms): 151 to 237 s each on 16 vCPUs (AMD EPYC, Intel Xeon).", "RPBE single point on a slab, with a search for lower electronic states, 2 runs (125 to 152 atoms): 261 to 285 s each on 16 vCPUs (AMD EPYC, Intel Xeon).", "rev-vdW-DF2 single point on a slab, with a search for lower electronic states (125 atoms): 210 s on 16 vCPUs (Intel Xeon).", "rev-vdW-DF2 force constants of an adsorbate by finite differences in the DFT code, 5 runs (152 atoms): 1,392 to 3,782 s each on 16 vCPUs (AMD EPYC, Intel Xeon)."]}